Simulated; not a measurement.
{"formula": "C5H4N4O", "space_group": "C2/c", "property": "orbital make-up of the electronic states", "method": {"name": "r²SCAN+rVV10, with Löwdin's projections of the states", "program": "our DFT code", "known_error": "In our tests on 61 crystals, our DFT code and VASP agreed within 0.05 eV on a centre and 1 point on a share nine times in ten, but another choice of orbitals often changes a share by 10 to 60% of itself, and typically moves a centre by 0.1 eV, or by 0.3 for an early metal's d and 0.7 for a metal's p."}, "notes": ["Our DFT code projects the states on free atoms' orbitals, made orthogonal by Löwdin's method, and our own script averages over energy, so counts and shares are approximate.", "A shell's centre is the mean energy of the middle 80% of its filled states, over all its element's atoms, and its marks are the means around their 10% and 90% points. Its count includes its share of the bonds, so a formally empty shell has one too.", "Energies are from the valence-band top, and states are counted down to −12 eV. A shell may have gaps between its marks, so its centre is a mean and needn't be a level. Weight in a distant band can pull a mark far out, and the centre too.", "The shares of the highest filled and the lowest empty state are means over any states that are degenerate with them. Those within 0.3 eV can differ, since a flatter band nearby can outweigh that state.", "The rest of the states lies in shells that aren't named, such as most elements' outer s, or in no orbital, as between the atoms.", "The remaining notes are on the crystal's structure and ground state.", "In a crystal of molecules, the gap in r²SCAN+rVV10 was typically 35 to 45% narrower than by G₀W₀ in our tests."], "caution": "Some of these results are doubtful; see the notes after them.", "values": {"filled_shells": {"C 2p": {"electrons_per_atom": 2.7, "centre_eV": -5.09, "lower_mark_eV": -10.3, "upper_mark_eV": -1.0}, "H 1s": {"electrons_per_atom": 0.6, "centre_eV": -6.22, "lower_mark_eV": -10.8, "upper_mark_eV": -3.3}, "O 2p": {"electrons_per_atom": 4.6, "centre_eV": -4.22, "lower_mark_eV": -9.7, "upper_mark_eV": -0.8}, "N 2p": {"electrons_per_atom": 3.2, "centre_eV": -4.55, "lower_mark_eV": -10.2, "upper_mark_eV": -0.6}}, "shares_within_0.3_eV_of_the_valence_band_top_percent": {"N 2p": 54, "O 2p": 20, "C 2p": 20, "H 1s": 1, "the rest": 4}, "shares_within_0.3_eV_of_the_conduction_band_bottom_percent": {"C 2p": 52, "N 2p": 45, "the rest": 3}, "shares_of_the_highest_filled_state_percent": {"N 2p": 55, "O 2p": 21, "C 2p": 20, "H 1s": 1, "the rest": 4}, "shares_of_the_lowest_empty_state_percent": {"C 2p": 52, "N 2p": 44, "the rest": 3}}, "structure": {"cell": {"a": 21.619, "b": 3.861, "c": 14.089, "beta": 114.12}, "sites": [["C", "8f", 0.104, 0.2247, 0.3297], ["C", "8f", 0.1122, 0.355, 0.1803], ["C", "8f", 0.1633, 0.4045, 0.3911], ["C", "8f", 0.173, 0.464, 0.7346], ["C", "8f", 0.1999, 0.4329, 0.8418], ["H", "8f", 0.0129, 0.0015, 0.6615], ["H", "8f", 0.0916, 0.3357, 0.0964], ["H", "8f", 0.1976, 0.3452, 0.6895], ["H", "8f", 0.2461, 0.2898, 0.8852], ["O", "8f", 0.0321, 0.1348, 0.8837], ["N", "8f", 0.0769, 0.1977, 0.2264], ["N", "8f", 0.0827, 0.0912, 0.4], ["N", "8f", 0.1245, 0.1808, 0.4968], ["N", "8f", 0.1735, 0.371, 0.4931]], "relaxed_in": "r²SCAN+rVV10", "starting_structure": "a measured one from the Crystallography Open Database"}, "ground_state": {"method": "r²SCAN+rVV10", "program": "our DFT code", "energy_above_hull_meV_per_atom": 406, "magnetic_order": "none"}, "notes_on_the_results": {"notes": ["What a shell has below the lowest energy that is counted, as in the 2s bands of N, O and F, is left out, so its count can be short. That limit may run through a band here, so the marks and centres of C 2p, H 1s and N 2p may depend on it.", "The remaining notes are on the crystal's structure and ground state.", "Another structure of this formula, a measured one (COD 2214388) in space group P2_1/c, made of separate C₅H₄ON₄ molecules whose atoms are bonded differently, lies 272 meV per atom below the crystal."]}, "run_times": {"this_property": ["Our DFT code, r²SCAN+rVV10 single point with density of states (56 atoms, 7×7×7 k-mesh, 15×15×15 k-mesh for the density of states): 13 min on 16 vCPUs (Intel Xeon)."]}}